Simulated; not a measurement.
{"material": "amorphous Ta₅₉Nb₄₁ oxide", "nominal_atomic_percent": {"Nb": 11.71, "O": 71.43, "Ta": 16.86}, "how_its_cells_were_made": "The learned potential PET-MAD-S 1.6 cooled 6 melts of about 98 atoms (starting temperature 4100 to 4300 K) at 89 to 95 K/ps, with its pressure corrected to DFT's, to 45% of their starting temperature, and then to 300 K in a few ps. VASP, in r²SCAN+rVV10 without spin, then relaxed each glass's atoms and volume at 0 K. Springs kept the hot anions from pairing. So fast a quench leaves more disorder than a real glass has, and the composition may really crystallise or unmix.", "cell": "Number 6 of 6. One cell's values scatter about the glass's.", "atoms_in_the_cell": {"Nb": 12, "O": 70, "Ta": 16}, "structure": {"method": "A learned potential's quench, last relaxed in r²SCAN+rVV10 by our DFT code.", "cubic_cell_side_angstrom": 11.321, "positions_angstrom": {"Nb": [[1.25, 4.5, 8.44], [3.27, 9.18, 8.39], [10.77, 7.3, 4.24], [1.24, 2.88, 5.43], [10.25, 0.89, 1.4], [2.21, 6.15, 5.5], [1.2, 5.43, 2.49], [3.71, 10.62, 0.25], [4.49, 9.77, 3.12], [5.77, 3.68, 1.33], [0.02, 9.75, 11.18], [4.85, 6.35, 3.92]], "O": [[8.3, 1.4, 9.53], [8.34, 0.2, 0.86], [0.8, 2.78, 9.64], [9.92, 0.41, 3.48], [5.29, 9.64, 4.91], [5.2, 7.88, 3.03], [5.43, 0.09, 0.1], [9.47, 3.69, 8.74], [1.7, 0.17, 8.78], [0.31, 10.63, 5.97], [6.52, 3.68, 9.19], [1.91, 5.91, 7.38], [10.73, 0.97, 8.14], [2.57, 4.16, 5.33], [10.57, 10.24, 1.47], [0.31, 7.86, 11.16], [9.02, 6.51, 3.67], [5.03, 4.53, 11.19], [10.28, 9.05, 4.21], [11.08, 2.74, 4.36], [10.78, 0.5, 10.86], [7.15, 8.32, 7.31], [4.62, 7.97, 7.88], [8.62, 5.06, 10.88], [5.87, 10.99, 2.95], [2.2, 6.14, 0.99], [10.78, 4.91, 1.71], [2.92, 6.18, 3.54], [7.78, 5.44, 7.21], [5.32, 4.89, 2.95], [4.05, 6.65, 5.72], [2.82, 3.28, 8.24], [8.64, 3.97, 4.91], [4.72, 0.97, 5.31], [10.57, 9.71, 9.42], [6.49, 6.39, 5.32], [0.34, 7.21, 2.61], [9.91, 2.67, 0.08], [2.85, 7.89, 9.89], [0.36, 5.62, 9.66], [3.96, 10.37, 9.62], [7.53, 4.39, 1.95], [4.39, 2.56, 1.92], [6.7, 6.42, 9.15], [4.89, 5.11, 7.77], [1.97, 3.69, 2.22], [3.43, 10.38, 6.89], [8.01, 10.21, 5.02], [2.63, 1.37, 0.02], [9.51, 10.1, 7.16], [1.12, 7.63, 5.32], [7.32, 10.36, 9.57], [2.84, 5.09, 9.83], [2.35, 1.59, 3.98], [1.41, 9.04, 7.98], [1.92, 1.4, 6.42], [0.66, 1.39, 1.81], [0.6, 5.37, 4.34], [9.28, 2.48, 2.34], [9.94, 6.55, 5.99], [0.38, 3.68, 6.97], [1.79, 10.17, 11.29], [4.36, 2.17, 9.58], [6.8, 2.4, 0.36], [6.61, 11.24, 6.91], [7.33, 1.52, 4.24], [3.43, 0.06, 2.05], [2.88, 10.12, 4.13], [4.16, 9.14, 1.19], [9.45, 1.17, 5.84]], "Ta": [[5.95, 6.69, 7.38], [9.88, 10.7, 5.1], [6.39, 11.23, 4.89], [4.49, 4.06, 9.32], [2.55, 1.86, 2.11], [10.07, 2.05, 9.49], [1.7, 6.66, 10.62], [7.68, 10.02, 7.78], [9.19, 4.12, 1.12], [7.17, 0.63, 10.9], [0.13, 10.49, 7.9], [2.4, 1.72, 9.5], [9.1, 2.21, 4.32], [7.89, 4.86, 9.1], [3.06, 0.19, 5.44], [8.4, 5.77, 5.3]]}}, "density": {"method": "The volume that VASP's r²SCAN+rVV10 gave after the learned potential's quench.", "known_error": "It was 4% from the measured density (root mean square) in 45 oxide glasses and dense films.", "g_per_cm3": 5.87}, "thermal_conductivity": {"method": "Calculated by the harmonic theory of Allen and Feldman, in r²SCAN+rVV10 without spin, by our plane-wave PAW DFT code. That relaxed the cell's atoms again at its volume, to 0.003 eV/Å, and found its force constants by perturbation theory, at 500 eV and Γ. They were interpolated to 4×4×4 wavevectors, with the long-ranged forces of the Born charges. A mode's diffusivity sums its couplings to the others by the heat flux, and we gave that sum's delta function a Gaussian's standard deviation of 1.1 meV, which is four spacings of the lower half of the modes. The modes have Bose–Einstein statistics, and the structure is frozen at every temperature. Anharmonicity, the long free paths of sound waves, any electrons' heat and a film's interfaces are left out.", "known_error": "It usually reads low, and it failed its check on films. For about 55 bulk oxide glasses at room temperature, it gave a median 0.8 of the measured value, and 0.65 to 1.1 for eight in ten. About a quarter of those were measured as diffusivities, which we multiplied by our own heat capacities. For 19 oxide and nitride films the median was 0.8 too, but that range was 0.5 to 1.6, and it predicted the changes between one laboratory's films no better than assuming none. In–Zn and In–Ga–Zn oxides read 0.45 to 0.75, and no oxide of Hf or Zr could be checked. Other temperatures are nearly unchecked, and the cold values can be much lower still, as Si₃N₄'s was at 100 K.", "at_300_k_w_per_m_k": 0.65, "along_x_y_and_z_at_300_k_w_per_m_k": [0.702, 0.621, 0.626], "by_temperature_w_per_m_k": {"100 K": 0.337, "150 K": 0.455, "200 K": 0.54, "250 K": 0.602, "300 K": 0.65, "400 K": 0.712, "500 K": 0.75, "600 K": 0.773}}, "dielectric_response": {"method": "Perturbation theory in r²SCAN+rVV10 by our DFT code, on a shifted 2×2×2 mesh, with the ions' part from the harmonic modes at Γ. One soft mode can dominate that part in a cell.", "known_error": "These weren't themselves checked against measurements. In 356 oxide cells both constants were a median 2% above those of a method in VASP, whose static constant erred by about 25% against measured oxides. That one was 1.6 to 1.8 times too high for five of nine films with much La or Zr, and only 0.4 to 0.6 of the four highest measured constants, those of Nb₂O₅, SrTa₂O₆, LaLuO₃ and a bismuth borate.", "electronic_dielectric_constant": 4.24, "static_dielectric_constant": 23.8, "mean_born_charges_e": {"Nb": 6.19, "O": -2.49, "Ta": 6.26}}, "run_times": ["r²SCAN+rVV10 relaxation, perturbation theory with a field and Allen–Feldman sums in our DFT code (98 atoms): 622 s on 16 vCPUs (AMD EPYC)."]}